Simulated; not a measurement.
{"formula": "FeCl2", "space_group": "C2/m", "property": "effective masses", "method": {"name": "r²SCAN+U+rVV10 without spin–orbit coupling or phonons, as the bare bands' conductivity masses, averaged over each edge's carriers at 300 K", "program": "The DFT code and BoltzTraP2 26.3.1"}, "notes": ["The layers lie in the ab plane.", "A carrier's mass is the harmonic mean over directions.", "The distance to the next band is the least at one k-point, among the states within 0.1 eV of the edge.", "The moments are held in their order, which a real crystal may have lost at 300 K. Another order, even of nearly the same energy, can halve or double a heavy mass.", "Values are capped at 50 mₑ. A heavier mass is only rough, and the interpolation's noise can make it far too light.", "These masses can depend strongly on the U, and with the same U two codes differed by a quarter in one of our tests. Real carriers in such a crystal may hop as small polarons, which are left out.", "The remaining notes are on the crystal's structure and ground state.", "In our tests on five chlorides and bromides, the gap in r²SCAN with a U was up to 1.5 eV too narrow.", "r²SCAN+U+rVV10 can choose the wrong magnetic order, or give one to a crystal that really has none.", "With a U, an order of the d orbitals can distort a crystal far more than it really does."], "caution": "Some of these results are doubtful; see the notes after them.", "values": {"electron_mass_mₑ": 2.2, "electron_masses_by_direction_mₑ": {"along b": 0.84, "along a": 5.9, "along c": "over 50"}, "electron_mass_within_layers_mₑ": 1.5, "electron_density_of_states_mass_mₑ": 3.8, "effective_density_of_conduction_states_at_300_K_per_cm3": 1.9e+20, "distance_to_the_next_conduction_band_of_its_spin_eV": 0.93, "hole_mass_mₑ": 6.9, "hole_masses_by_direction_mₑ": {"along a": 2.8, "along b": 15, "along c": "over 50"}, "hole_mass_within_layers_mₑ": 4.7, "hole_density_of_states_mass_mₑ": 11, "effective_density_of_valence_states_at_300_K_per_cm3": 9.3e+20, "distance_to_the_next_valence_band_of_its_spin_eV": 0.58}, "structure": {"cell": {"a": 6.283, "b": 3.543, "c": 5.809, "beta": 90.01}, "sites": [["Fe", "2a", 0, 0, 0], ["Cl", "4i", 0.3343, 0, 0.7622]], "relaxed_in": "r²SCAN+U+rVV10 (U = 2.5 eV on Fe)", "starting_structure": "a calculated one from the Materials Project"}, "ground_state": {"method": "r²SCAN+U+rVV10", "program": "dft", "energy_above_hull_meV_per_atom": 0, "magnetic_order": "antiferromagnetic"}, "notes_on_the_results": {"notes": ["Electrons: 0.84 mₑ along b, 5.90 along a and 4100 along c, with a harmonic mean of 2.21. Within the layers the mass runs from 0.84 mₑ along b to 5.90 along a, with a harmonic mean of 1.47. Their density-of-states mass, with all bands and valleys, is 3.84 mₑ. At the edge's own wavevector, the next band of its spin lies 1.08 eV higher. Among the states within 0.1 eV of the edge, that vertical distance falls to about 0.93 eV.", "Holes: 2.77 mₑ along a, 14.8 along b and 280 along c, with a harmonic mean of 6.94. Within the layers the mass runs from 2.77 mₑ along a to 14.8 along b, with a harmonic mean of 4.66. Their density-of-states mass, with all bands and valleys, is 11.1 mₑ. At the edge's own wavevector, the next band of its spin lies 0.97 eV lower. Among the states within 0.1 eV of the edge, that vertical distance falls to about 0.58 eV.", "The magnetic cell is twice as large as the crystal's primitive cell. That folds the bands, so the next band can be the same one, brought from another wavevector.", "The remaining notes are on the crystal's structure and ground state.", "The crystal's relaxation began in space group P-3m1 with 3 atoms in the primitive cell, and didn't keep that symmetry.", "Learned potentials relaxed some other structures of this formula and put them higher, and DFT didn't calculate them, so one may still be lower."], "on_the_method": {"known_error": "We have no test on magnets or on bands as narrow as its holes', whose masses depend strongly on the functional and the U, and whose real carriers often hop as small polarons."}}, "run_times": {"this_property": ["r²SCAN+U+rVV10 single point with band energies, 6 runs (6 atoms, 324 k-points, spin-polarised): from 6 s (bands at 1 k-point) to 14 s (bands at 294 k-points) on 16 vCPUs, summing to 55 s.", "BoltzTraP2, band interpolation and Boltzmann transport (6 atoms, 4 bands, 621 irreducible k-points): 11 s on 4 vCPUs (AMD EPYC).", "Together these used 15 vCPU-minutes."]}}